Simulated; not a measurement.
{"property": "formation energy and charge levels of a defect in a 2D semiconductor or insulator", "host": "monolayer ZrS₂ (1T)", "formula": "ZrS2", "defect": "In on a site of S", "symbol": "In_S", "series": ["Atoms on a site of S, in monolayer ZrS₂, with what is put in changing", "Monolayers with In on the site of an anion, with the host changing"], "method": "Plane-wave PAW DFT in our DFT code, on a free-standing monolayer that repeats only in its plane, with no symmetry and no vibrations. r²SCAN+rVV10 made 64 rough relaxations in a cell of 36 sites at one k-point, from different sites, remade bonds, random moves and net spins, and from the lowest neutral shapes among 120 relaxations in a learned potential. The search had no starts from the learned potential PET-MAD. In 3,051 other cases its starts gave a neutral form over 0.1 eV (4% of a typical gap) below the other first starts' in 1.0%, and such a form of another defect in 2.4%. That test covered only neutral states. r²SCAN+rVV10 relaxed the lowest few at each charge in the main cell of 108 sites at Γ, and HSE06, which has no dispersion here, relaxed the lowest few of those, and each charge's shape at the next. r²SCAN+rVV10 also tried HSE06's lowest. rev-vdW-DF2 relaxed only r²SCAN+rVV10's lowest, or failing that HSE06's. Each of these three functionals has its own lattice, which is held. Forces were brought under 0.025 eV/Å. The charges from −2 to +2 were tried. The screened hybrid is a single point on HSE06's structure. It is r²SCAN with a share of exact exchange that follows the sheet's calculated screening, from 9% at short range to 100% at long range. Spin–orbit coupling is only in the values that name it, which are single points with any moment along the normal. Each listed charge's lowest state in the main cell was tested by our DFT code's search for lower electronic states. A charged cell is corrected to a lone defect by our own form of the dielectric-slab correction (after Komsa and others, Phys. Rev. X 4, 031044), with r²SCAN+rVV10's static polarisabilities and the far atoms' potentials.", "lab_check_and_known_error": "This kind missed its lab check for levels, sites and ionisation energies, and passed it for the type of doping. The levels were measured by tunnelling in Mo and W dichalcogenides on substrates, while these sheets are free, and are themselves uncertain by 0.1 to 0.35 eV. With spin–orbit shifts added, HSE06's one-electron levels missed 21 measured depths by 0.30 eV on average (14% of the gap, against a mark of 10%), mostly by being shallower, and ordered 87% of clearly different pairs rightly. Its charge transition levels missed 12 by 0.29 eV (15%), the screened hybrid's by 0.27 (14%), and both ordered only 55% rightly. HSE06 had the measured type of doping in 24 of 26 cases, and the site, shape or spin in 10 of 14, some of them measured on thicker crystals, and two hosts' ionisation energies missed by 3% on average. Before doubtful measurements were set aside those were 25 of 29, 10 of 15 and, for three hosts, 6%. No formation energy was checked against a measurement. In r²SCAN+rVV10, and mostly in Mo and W dichalcogenides, a cell about twice as large moved formation energies and levels by 0.02 eV on average (under 1% of the mean energy or gap), though a shallow carrier's can move by 0.2. In that functional VASP repeated 49 formation energies to 0.02 eV on average (0.7% of their mean size), and 99 levels to under 0.01 eV (0.3% of the gap). In 59 cases from across this kind, a search with three times the starts found an HSE06 state that was over 0.1 eV lower (4% of a typical gap) at 10 of 195 charges, by up to 0.85 eV, though at none in a Mo or W dichalcogenide.", "definitions": "A defect counts as named while its guests stay near their sites and no other atom leaves its own by most of a bond. Other defects of the same atoms, such as swaps, weren't searched in full. Charge transition levels are thermodynamic, between the lowest shapes and spins found at each charge, and include the weakly screened energy of charging a sheet in vacuum. Of the band gaps, only the screened hybrid's and G₀W₀'s have that energy too, so a level just beyond another method's edge (a negative depth) can be inside a free sheet's gap. The screened hybrid's depths can be a few tenths of an eV too large, as its gap is mostly wider than G₀W₀'s and lacks spin–orbit coupling. A substrate or a dielectric would narrow the gap, and make donors and acceptors shallower. A carrier spreads over the cell if its mean weight on the outer half of the atoms is over 60% of that on all. A charge that is only such a carrier isn't counted, and a method that doesn't hold a charge has no value for its levels. A defect that is positive at mid-gap acts as a donor, and one that is negative as an acceptor, while a neutral one may still be a deep trap. There two charges are given where a level lies within 0.1 eV, and a neutral defect's spread carrier counts as given up. The screening length is 2π times the in-plane polarisability. One-electron levels are Kohn–Sham eigenvalues above that method's valence band, aligned by the far atoms with no charge correction. They're among the ten bands on either side of the last filled one, less those that spread over the cell. Without spin or spin–orbit coupling each holds two electrons. HSE06's solid reservoirs have r²SCAN+rVV10's cells, which are scaled to its own minimum unless they hold layers, chains or molecules. In a limit that is rich in one of the host's elements, the monolayer sets the other's, and no further compound is considered. A method in which the monolayer is unstable against its elements has no such limits. Heights count from the bent sheet, and nearest atoms are in Å from the defect's middle, with z along the normal. Moments are Hirshfeld's. A small v is a vacancy.", "notes": ["At the charge +2 the atoms ended as another defect than HSE06's, or didn't settle, in rev-vdW-DF2, so those values are left out.", "At the charge -1, r²SCAN+rVV10 didn't hold a further electron at the defect.", "At the charge -2, r²SCAN+rVV10 didn't hold a further electron at the defect.", "The charge +3 wasn't tried, and may be stable too."], "host_values": {"lattice_constants_Å": {"HSE06": [3.678], "r²SCAN+rVV10": [3.678], "rev-vdW-DF2": [3.664]}, "bonds_in_HSE06_Å": {"Zr–S": [2.56]}, "band_gap_eV": {"HSE06": 2.05, "screened hybrid": 2.86, "r²SCAN+rVV10": 1.54, "rev-vdW-DF2": 1.14, "r²SCAN+rVV10 with spin–orbit coupling": 1.49, "G₀W₀ from r²SCAN, on HSE06's structure": 2.77}, "valence_band_from_the_vacuum_eV": {"HSE06": -7.11, "screened hybrid": -7.51, "r²SCAN+rVV10": -6.8, "rev-vdW-DF2": -6.59, "r²SCAN+rVV10 with spin–orbit coupling": -6.76}, "static_screening_length_in_r²SCAN+rVV10_Å": 122.3, "carriers_trapped_by_the_perfect_sheet": {"about": "In the same cells and methods, the sheet with no defect was searched for a pair of holes or of electrons that traps itself, from joined atoms and broken bonds, and in HSE06 for a single carrier, from a few distortions. A positive depth means that they are lower trapped than in the band, and a negative one that the state is metastable. No barrier to trapping was calculated, and none of this was checked against a measurement.", "states": [{"carriers": "two holes", "structure_in_HSE06": "Of the host's atoms, these have drawn together: S–S from 3.68 to 2.08 Å. Of the host's atoms, these have drawn apart: S–Zr from 2.56 to 3.67 Å (×2). The sheet bends by 0.3 Å across the cell.", "transition": "(+2/0)", "above_the_valence_band_eV": {"HSE06": -0.04, "screened hybrid": 0.24, "r²SCAN+rVV10": -0.44}}]}, "formation_energy_eV_per_formula_unit": {"HSE06": -5.29, "r²SCAN+rVV10": -5.19, "rev-vdW-DF2": -4.7}}, "formation_energy_when_neutral_eV": {"caution": "Some of these results are doubtful; see the notes after them.", "from solid In (I4/mmm) and α-S": {"HSE06": 3.75, "r²SCAN+rVV10": 3.63, "rev-vdW-DF2": 2.96}, "on the two limits": "They are lower bounds, since a guest's own compounds with the host's elements may form first, which can raise them by several eV.", "Zr-rich, with In from solid In (I4/mmm)": {"HSE06": 1.1, "r²SCAN+rVV10": 1.04, "rev-vdW-DF2": 0.61}, "S-rich, with In from solid In (I4/mmm)": {"HSE06": 3.75, "r²SCAN+rVV10": 3.63, "rev-vdW-DF2": 2.96}, "notes_on_the_results": {"caution": ["A carrier spreads over the cell, so this value depends on the cell's size. In r²SCAN+rVV10 it moves by +0.18 eV from Γ to the zone's boundary."]}}, "charge_with_the_Fermi_level_at_mid_gap": {"HSE06": "+2", "screened hybrid": "+2", "r²SCAN+rVV10": "+2"}, "charges_stable_within_the_gap": {"HSE06": [2, 1, 0], "screened hybrid": [2, 1, 0]}, "charge_transition_levels": [{"transition": "(+2/+1)", "from_the_vacuum_eV": {"HSE06": -5.72, "screened hybrid": -5.75, "r²SCAN+rVV10": -5.78, "r²SCAN+rVV10 with spin–orbit coupling": -5.79}, "above_the_valence_band_eV": {"HSE06": 1.39, "screened hybrid": 1.75, "r²SCAN+rVV10": 1.02, "r²SCAN+rVV10 with spin–orbit coupling": 0.97}, "below_the_conduction_band_eV": {"HSE06": 0.67, "screened hybrid": 1.1, "r²SCAN+rVV10": 0.52, "r²SCAN+rVV10 with spin–orbit coupling": 0.52}}, {"transition": "(+1/0)", "caution": "Some of these results are doubtful; see the notes after them.", "from_the_vacuum_eV": {"HSE06": -5.28, "screened hybrid": -5.28, "r²SCAN+rVV10": -5.46, "rev-vdW-DF2": -5.64, "r²SCAN+rVV10 with spin–orbit coupling": -5.46}, "above_the_valence_band_eV": {"HSE06": 1.83, "screened hybrid": 2.22, "r²SCAN+rVV10": 1.34, "rev-vdW-DF2": 0.95, "r²SCAN+rVV10 with spin–orbit coupling": 1.3}, "below_the_conduction_band_eV": {"HSE06": 0.22, "screened hybrid": 0.64, "r²SCAN+rVV10": 0.2, "rev-vdW-DF2": 0.18, "r²SCAN+rVV10 with spin–orbit coupling": 0.19}, "notes_on_the_results": {"caution": ["A carrier spreads over the cell, so this is a shallow, band-like level whose depth is mostly set by the cell's size, above all in the screened hybrid. In r²SCAN+rVV10 it moves by +0.04 eV from Γ to the zone's boundary."]}}], "agreement_of_the_methods": "HSE06, r²SCAN+rVV10 and rev-vdW-DF2 agree on the sign of the formation energy from the elements, and span 0.79 eV, or 21% of the largest. HSE06, screened hybrid and r²SCAN+rVV10 agree on its charge at mid-gap. From the vacuum, the 3 functionals' (+2/+1) levels span 0.06 eV, or 3% of HSE06's gap. From the vacuum, the 4 functionals' (+1/0) levels span 0.36 eV, or 18% of HSE06's gap.", "states": [{"charge": 2, "method": "HSE06", "net_spin_μB": 1, "structure": "One In lies 1.52 Å outwards and 1.10 Å sideways from a site of S, with 2 S at 3.02 and 3.04 Å and 2 Zr at 3.83 and 3.85 Å. From it, that site's other neighbours are 1 Zr at 4.69 Å. The sheet bends by 0.4 Å across the cell.", "largest_moments_μB": ["In 0.25", "Zr 0.18", "Zr 0.17", "Zr 0.09"], "Bader_charges_e": ["In +0.59"], "one_electron_levels_in_the_gap_eV": {"HSE06": ["1.35: up, filled, 47% on Zr, 28% on S, 25% on In"], "r²SCAN+rVV10 with spin–orbit coupling": ["0.99: filled"]}, "charge_correction_eV": 1.98, "nearest_atoms": ["In -0.47 -0.29 2.61", "S -1.28 -2.76 1.08", "S -3.04 0.30 1.08", "Zr 2.53 1.47 -0.54", "Zr -1.54 1.45 -0.66", "Zr 0.48 -2.04 -0.66", "S 2.16 -2.76 1.09", "S -1.32 3.27 1.10", "S 3.99 0.32 1.14", "S 2.26 3.32 1.14", "S 0.50 2.40 -1.76", "S 2.32 -0.75 -1.77", "S -1.39 -0.78 -1.84"]}, {"charge": 1, "method": "HSE06", "net_spin_μB": 0, "structure": "One In lies 1.36 Å outwards and 1.07 Å sideways from a site of S, with 2 S at 2.96 Å and 2 Zr at 3.69 Å. From it, that site's other neighbours are 1 Zr at 4.48 Å. The sheet bends by 0.4 Å across the cell.", "Bader_charges_e": ["In +0.45"], "one_electron_levels_in_the_gap_eV": {"HSE06": ["1.69: filled, 52% on Zr, 25% on S, 23% on In"], "r²SCAN+rVV10 with spin–orbit coupling": ["1.35 (×2): filled"]}, "charge_correction_eV": 0.51, "nearest_atoms": ["In -0.46 -0.27 2.45", "S -1.29 -2.76 1.08", "S -3.04 0.27 1.08", "Zr 2.47 1.43 -0.46", "Zr 0.46 -1.98 -0.68", "Zr -1.49 1.39 -0.68", "S -1.33 3.24 1.09", "S 2.14 -2.77 1.09", "S 3.99 0.29 1.19", "S 2.24 3.32 1.19", "S 0.52 2.41 -1.76", "S 2.34 -0.75 -1.76"], "next_states_found": [{"higher_by_eV": {"HSE06": 0.11}, "net_spin_μB": 2, "structure": "One In lies 1.35 Å outwards and 1.05 Å sideways from a site of S, with 2 S at 2.98 and 3.00 Å and 2 Zr at 3.70 Å. From it, that site's other neighbours are 1 Zr at 4.53 Å. The sheet bends by 0.4 Å across the cell."}]}, {"charge": 0, "method": "HSE06", "net_spin_μB": 1, "structure": "One In lies 1.30 Å outwards and 1.06 Å sideways from a site of S, with 2 S at 2.95 Å and 2 Zr at 3.63 Å. From it, that site's other neighbours are 1 Zr at 4.41 Å. The sheet bends by 0.4 Å across the cell.", "Bader_charges_e": ["In +0.38"], "electrons_spread_over_the_cell": 1, "one_electron_levels_in_the_gap_eV": {"HSE06": ["1.66: up, filled, 52% on Zr, 25% on S, 24% on In", "1.61: down, filled, 49% on Zr, 27% on In, 24% on S"], "r²SCAN+rVV10 with spin–orbit coupling": ["0.95: filled"]}, "nearest_atoms": ["In -0.01 0.53 2.42", "S -1.75 2.50 1.11", "S 1.76 2.50 1.11", "Zr 0.01 -2.85 -0.43", "Zr 1.95 0.60 -0.65", "Zr -1.94 0.60 -0.65", "S 3.49 -0.47 1.11", "S -3.47 -0.47 1.11", "S 1.76 -3.60 1.22", "S -1.75 -3.60 1.21", "S 1.83 -1.65 -1.74", "S -1.81 -1.64 -1.75"], "next_states_found": [{"higher_by_eV": {"HSE06": 0.03}, "net_spin_μB": 1, "structure": "One In lies 1.28 Å outwards and 0.90 Å sideways from a site of S, with 1 Zr at 3.45 Å. From it, that site's other neighbours are 2 Zr at 4.02 and 4.05 Å. The sheet bends by 0.4 Å across the cell."}, {"higher_by_eV": {"HSE06": 0.08}, "net_spin_μB": 3, "structure": "One In lies 1.24 Å outwards and 1.01 Å sideways from a site of S, with 2 S at 2.96 Å and 2 Zr at 3.60 Å. From it, that site's other neighbours are 1 Zr at 4.42 Å. The sheet bends by 0.3 Å across the cell."}]}], "lowest_neutral_shapes_of_the_search": [{"method": "r²SCAN+rVV10, roughly, in the small cell", "above_the_lowest_eV": 0.0, "net_spin_μB": 1, "structure": "One In lies 1.21 Å outwards and 1.19 Å sideways from a site of S, with 2 S at 2.85 Å and 2 Zr at 3.58 Å. From it, that site's other neighbours are 1 Zr at 4.50 Å."}, {"method": "r²SCAN+rVV10, roughly, in the small cell", "above_the_lowest_eV": 0.1, "net_spin_μB": 1, "structure": "One In lies 1.17 Å outwards and 0.94 Å sideways from a site of S, with 2 S at 2.95 Å and 1 Zr at 3.35 Å. From it, that site's other neighbours are 2 Zr at 3.96 Å."}], "run_times": ["r²SCAN+rVV10 single point in our DFT code (36 atoms): 11 s on 4 vCPUs (AMD EPYC).", "r²SCAN+rVV10 rough relaxations of the search, up to eight in turn, in our DFT code, 14 runs (36 atoms): 38 to 1,989 s each on 4 vCPUs (AMD EPYC 9755).", "relaxations with a learned potential, and not DFT (36 atoms): 8 s on one shared H100.", "r²SCAN+rVV10 single point in our DFT code, 5 runs (108 atoms): 29 to 221 s each on 16 vCPUs (AMD EPYC, AMD EPYC 9755).", "r²SCAN+rVV10 relaxation in our DFT code, 12 runs (108 atoms): 107 to 2,448 s each on 16 vCPUs (AMD EPYC 9755).", "HSE06 single point in our DFT code (108 atoms): 15 s on one H200.", "HSE06 relaxation in our DFT code, 11 runs (108 atoms): 14 to 50 s each on one H100.", "HSE06 search for a lower electronic state in our DFT code, 4 runs (108 atoms): 35 to 52 s each on one H100.", "r²SCAN+rVV10 search for a lower electronic state in our DFT code, 4 runs (108 atoms): 450 to 1,380 s each on 16 vCPUs (AMD EPYC 9755).", "screened hybrid single point in our DFT code (108 atoms): 24 s on one H100.", "screened hybrid single point with a search for a lower electronic state in our DFT code, 3 runs (108 atoms): 43 to 151 s each on one H100.", "rev-vdW-DF2 single point in our DFT code (108 atoms): 21 s on 16 vCPUs (AMD EPYC).", "rev-vdW-DF2 relaxation with a search for a lower electronic state in our DFT code, 3 runs (108 atoms): 135 to 471 s each on 16 vCPUs (AMD EPYC 9755).", "r²SCAN+rVV10 spin–orbit single point in our DFT code (108 atoms): 16 s on one H200.", "r²SCAN+rVV10 spin–orbit single point with a search for a lower electronic state in our DFT code, 3 runs (108 atoms): 16 to 45 s each on one H100."]}